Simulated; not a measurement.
{"formula": "Dy2OS2", "space_group": "Pnma", "property": "point defect", "of": {"defect": "S vacancy", "site": ["S", "4c", 0.4004, 0.25, 0.0133]}, "method": {"name": "DD-RSH-CAM supercell at one k-point, with the atoms held where r²SCAN left them after a search in PBEsol, and corrected for its size", "program": "VASP 6.6.1, with our DFT code for the band gap and the permittivities, and pydefect 0.10.1 for the correction", "known_error": "Seven anion vacancies' levels were 0.2 eV from measured ones on average."}, "notes": ["In our tests on nine oxides of Zn, Cd or main-group metals, DD-RSH-CAM's gap was always wider than the measured one, by 0.7 eV on average. So this gap may be too wide, and levels may lie nearer one edge or both than is given.", "The remaining notes are on the crystal's structure and ground state.", "Dy is calculated as trivalent, with its 4f electrons held in the core, so their moment and levels are left out. Its PAW file is pslibrary's, regenerated with an added f projector that was set by agreement with VASP.", "The gap in r²SCAN is usually too narrow, but the 4f levels that are left out, above all Pr's and Tb's, can really lie inside a wide gap, and make the real one narrower still."], "caution": "Some of these results are doubtful; see the notes after them.", "values": {"host_band_gap_eV": 3.59, "stable_charges": [2, 1, 0], "further_charges_may_be_stable": true, "transition_levels": [{"charges": "+2/+1", "above_valence_band_eV": 2.37, "below_conduction_band_eV": 1.22}, {"charges": "+1/0", "above_valence_band_eV": 3.03, "below_conduction_band_eV": 0.56}]}, "structure": {"cell": {"a": 15.536, "b": 3.796, "c": 6.727}, "sites": [["Dy", "4c", 0.0408, 0.25, 0.2054], ["Dy", "4c", 0.1645, 0.25, 0.7557], ["O", "4c", 0.0307, 0.25, 0.8689], ["S", "4c", 0.3187, 0.25, 0.5454], ["S", "4c", 0.4004, 0.25, 0.0133]], "relaxed_in": "r²SCAN", "starting_structure": "a measured one from the Crystallography Open Database"}, "ground_state": {"method": "r²SCAN", "program": "our DFT code", "energy_above_hull_meV_per_atom": 12, "magnetic_order_without_4f_moments": "none"}, "notes_on_the_results": {"notes": ["Charges from +2 to 0 were calculated, in a supercell of 80 atoms whose images lie 10.1 Å apart. There, at one mean-value k-point, away from Γ, VASP relaxed seven defect structures with PBEsol, and then, with r²SCAN, the best at each charge that the defect held. A relaxation stops, often at its first step in the second functional, once it is predicted to gain under 4 meV more in the first or 8 meV in the second, and that gain is counted. One that runs out of steps may have up to 50 meV left. The size correction (after Kumagai and Oba) uses a static permittivity of 15.3 to 18.1 by axis. Of two sites it is on the one that is lowest at a charge of +2, by 0.16 eV in PBEsol. Its other charges were started only there, and on another site its levels may differ.", "VASP then ran DD-RSH-CAM on three of the defect's structures and on the perfect cell, with the atoms held. Those are the states that were stable in r²SCAN or might become so, and the hybrid hasn't tested any other charge. The valence-band top is the perfect cell's highest level, moved by r²SCAN's step from its k-point to the true top, and the gap of 3.6 eV is DD-RSH-CAM's by our DFT code. The 4f electrons of Dy are held in the core, so any band edge, level or trapping that they would bring is left out. DD-RSH-CAM's share of exact exchange falls from 100% at short range to 18% at long range, which is the inverse of the crystal's electronic permittivity, and is half way between at 0.4 Å.", "As the Fermi level rises through the gap, the defect's charge goes from +2 to +1, then 0. (+2/+1) lies 2.37 eV above the valence-band top and 1.22 eV below the conduction-band bottom. (+1/0) lies 3.03 eV above the valence-band top and 0.56 eV below the conduction-band bottom. No negative state was found to be stable in the gap.", "Counting from the valence-band top, the study from r²SCAN's energies, in HSE06's gap of 3.1 eV, has (+2/+1) at 2.02 eV; (+1/0) at 2.74 eV. That puts (+2/+1) 1.11 eV and (+1/0) 0.39 eV below HSE06's conduction-band bottom.", "At a charge of +2, its 5 nearest Dy (at first 2.70 to 2.95 Å away) move about 0.2 Å outwards, and its 3 nearest O (at first 3.24 to 3.27 Å away) move about 0.1 Å inwards. At a charge of +1, with one unpaired electron and 69% of the atoms' spin on three Dy, its 5 nearest Dy (at first 2.70 to 2.95 Å away) move about 0.05 Å outwards, and its 3 nearest O (at first 3.24 to 3.27 Å away) move about 0.05 Å inwards. At a charge of 0, its 5 nearest Dy (at first 2.70 to 2.95 Å away) move by under 0.05 Å on average, and its 3 nearest O (at first 3.24 to 3.27 Å away) move by under 0.05 Å on average.", "No run was made at a negative charge, since the search stops where PBEsol shows no level of the defect's own for more electrons, so such a state isn't ruled out.", "Another form of this crystal is 3 meV per atom lower, so this one may be unstable to a distortion that this supercell can't hold."]}, "run_times": {"this_property": ["Our DFT code, r²SCAN DFPT permittivity and Born charges with their ground state (20 atoms, 40 k-points, 384-point k-mesh for the field's response in a reduced basis): 9.8 min on 16 vCPUs (Intel Xeon).", "Our DFT code, RPA@r²SCAN dielectric matrix at one q-point with its ground state (20 atoms, 2 k-points, 1,655 empty bands, 150 eV screening cutoff): 70 s on 16 vCPUs (Intel Xeon).", "Our DFT code, DD-RSH-CAM single point (20 atoms, 24 k-points): 2.7 min on 16 vCPUs (Intel Xeon).", "Our DFT code, r²SCAN single point (20 atoms, 24 k-points): 19 s on 4 vCPUs (Intel Xeon).", "Our DFT code, HSE06 single point (20 atoms, 24 k-points): 2.0 min on 16 vCPUs (AMD EPYC).", "Our DFT code, r²SCAN single point with band energies (20 atoms, 64 k-points, bands at 4 k-points): 28 s on 4 vCPUs (Intel Xeon).", "Our DFT code, r²SCAN DFPT Γ-point phonons, permittivity and Born charges with their ground state (20 atoms, 40 k-points, 384-point k-mesh for the field's response in a reduced basis): 12 min on 16 vCPUs (AMD EPYC).", "pydefect, finite-size charge corrections, 9 runs: 1 to 2 s each on 4 vCPUs (AMD EPYC), summing to 12 s.", "Its runs, timed or not, include those on the perfect crystal, and the semilocal search for the defect's structures."]}}